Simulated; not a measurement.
{"property": "how strain changes a point defect's energies", "host": "L1₂ Al3Sc", "formula": "Al3Sc", "defect": "Re on a site of Sc", "symbol": "Re_Sc", "method": "Plane-wave PAW DFT, in a supercell of 108 sites with 6×6×6 k-points, Methfessel–Paxton smearing of 0.2 eV and the defect's own symmetry, at 0 K and without vibrations, dispersion or spin–orbit coupling. It started on that site and was rattled and relaxed, and no other site was searched. PBEsol relaxed the atoms to 0.005 eV/Å without strain, and to 0.01 at each strain of the series. r²SCAN and RPBE each moved the atoms again, without strain. Each method has its own lattice and elastic constants, and its cutoff's middle is 390 eV in PBEsol, 450 eV in r²SCAN and 390 eV in RPBE. Each relaxed cell was searched for lower electronic states of that symmetry. A strained one starts from the unstrained structure and magnetic order, so another form may come lower under strain. Dipoles come from the stress less the perfect supercell's, averaged over the defect's own symmetry.", "known_error": "On about 4×4×4 k-points the main method (PBEsol, or RPBE in Fe, Co and Ni) missed 63 measured volumes of solutes and vacancies in elemental metals by just over 25% of their mean size on average, with every clear sign right, which narrowly fails a mark that was set beforehand. It was worst in iron and for both vacancies that were checked, whose contractions came out about twice the measured ones. No compound was checked. The series' departures from straight lines depend on the k-mesh, and are unsure.", "definitions": "Strain and stress are positive in tension. The conventional cell's a lies along x and its b in the plane of x and y, and tensors are listed as xx, yy, zz, yz, xz and xy. The elastic dipole is minus the formation energy's slope in the strain, with the atoms' chemical potentials fixed. The relaxation volume is that energy's slope in the pressure, where 1 Å³ is 6.24 meV/GPa. It's the crystal's change of volume at a fixed number of sites. An atom's listed neighbours are only its nearest, and may leave out bonds that are over about a tenth longer. Under biaxial strain the crystal is a film on the named plane with a free face, and under uniaxial stress a bar along the named direction with free sides, both by linear elasticity.", "notes": [], "host_crystal": {"space_group": "Pm-3m", "a_b_c_Å": {"PBEsol": [4.071, 4.071, 4.071], "r²SCAN": [4.086, 4.086, 4.086], "RPBE": [4.138, 4.138, 4.138]}, "volume_per_atom_Å3": {"PBEsol": 16.87, "r²SCAN": 17.06, "RPBE": 17.71}, "bulk_modulus_GPa": {"PBEsol": 92, "r²SCAN": 94, "RPBE": 83}, "elastic_constants_in_PBEsol_GPa": {"C11": 192, "C12": 42, "C44": 78}}, "structure_in_PBEsol": {"point_group_within_0.04_Å": "m-3m", "in_words": "One Re has 12 Al at 2.81 Å, and lies on a site of Sc, which in the perfect crystal has 12 neighbours at a mean 2.88 Å.", "nearest_atoms_Å": ["Re 0.00 0.00 0.00", "Al 0.00 1.99 1.99", "Al 1.99 0.00 1.99", "Al 1.99 1.99 0.00", "Al 0.00 -1.99 -1.99", "Al -1.99 -1.99 0.00", "Al 0.00 1.99 -1.99", "Al 1.99 0.00 -1.99", "Al -1.99 0.00 1.99", "Al -1.99 1.99 0.00", "Al -1.99 0.00 -1.99", "Al 0.00 -1.99 1.99", "Al 1.99 -1.99 0.00"]}, "Bader_charges_and_volumes_in_PBEsol": "Re -2.90 e and 30.9 Å³; the perfect host's Al -0.36 e and 18.4 Å³; the perfect host's Sc +1.09 e and 12.2 Å³", "elastic_dipole_eV": {"PBEsol": [-6.1, -6.1, -6.1, 0.0, 0.0, 0.0], "r²SCAN": [-7.0, -7.0, -7.0, 0.0, 0.0, 0.0], "RPBE": [-5.9, -5.9, -5.9, 0.0, 0.0, 0.0]}, "relaxation_volume_Å3": {"PBEsol": -10.7, "r²SCAN": -12.0, "RPBE": -11.4}, "slopes_of_the_formation_energy": {"meV_per_%_of_biaxial_strain": {"(0 0 1)": {"PBEsol": 96, "r²SCAN": 111, "RPBE": 92}}, "meV_per_%_of_strain_under_uniaxial_stress": {"[1 0 0]": {"PBEsol": 39, "r²SCAN": 46, "RPBE": 38}}}, "agreement_of_the_methods": "Each of the defect's volumes and slopes has 3 methods. Of the 3 that aren't close to zero, they agree on every sign, and their range is a median 17% of the largest size.", "series_in_PBEsol": {"hydrostatic_pressure": {"volume_change_%": [-1.5, 0.0, 1.5], "pressure_GPa": [1.42, 0.0, -1.33], "defect": {"change_in_formation_energy_meV": [-93, 0, 91], "mean_distance_from_Re_to_its_12_nearest_Al_Å": [2.802, 2.812, 2.822]}}, "biaxial_strain_on_(0 0 1)": {"strain_%": [-2.0, -1.0, 0.0, 1.0, 2.0], "stress_GPa": [-4.75, -2.26, 0.0, 2.05, 3.88], "volume_change_per_unit_strain": 1.56, "defect": {"change_in_formation_energy_meV": [-242, -109, 0, 84, 145], "mean_distance_from_Re_to_its_12_nearest_Al_Å": [2.791, 2.802, 2.812, 2.823, 2.833]}}, "uniaxial_stress_along_[1 0 0]": {"strain_%": [-1.0, 0.0, 1.0], "stress_GPa": [-1.79, 0.0, 1.74], "volume_change_per_unit_strain": 0.64, "defect": {"change_in_formation_energy_meV": [-47, 0, 32], "mean_distance_from_Re_to_its_12_nearest_Al_Å": [2.808, 2.812, 2.817]}}}, "run_times": ["PBEsol relaxation, in the DFT code (108 atoms): 23 s on 32 vCPUs (AMD EPYC).", "PBEsol relaxation and search for lower states of the perfect supercell, in the DFT code (108 atoms): 32 s on 32 vCPUs (AMD EPYC).", "PBEsol relaxation and search for lower states, in the DFT code (108 atoms): 546 s on 32 vCPUs (AMD EPYC 9755).", "PBEsol relaxations and searches for lower states under strain of the perfect supercell, in the DFT code, 3 runs (108 atoms): 64 to 221 s each on 32 vCPUs (AMD EPYC).", "PBEsol relaxations and searches for lower states under strain, in the DFT code, 3 runs (108 atoms): 646 to 2,550 s each on 32 vCPUs (AMD EPYC, Intel Xeon).", "PBEsol relaxations and searches for lower states under strain, in the DFT code, in which at least one calculation stopped for want of memory, 2 runs (108 atoms): 946 to 964 s each on 32 vCPUs (AMD EPYC 9755, Intel Xeon).", "r²SCAN relaxation and search for lower states of the perfect supercell, in the DFT code (108 atoms): 53 s on 32 vCPUs (AMD EPYC).", "r²SCAN relaxation and search for lower states, in the DFT code (108 atoms): 210 s on 32 vCPUs (AMD EPYC).", "RPBE relaxation and search for lower states of the perfect supercell, in the DFT code (108 atoms): 46 s on 32 vCPUs (AMD EPYC).", "RPBE relaxation and search for lower states, in the DFT code (108 atoms): 124 s on 32 vCPUs (Intel Xeon)."]}